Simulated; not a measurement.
{"material": "amorphous Ta₂O₅ on monolayer MoS₂", "family": "amorphous insulators on monolayer channels", "design": {"channel": "MoS2", "host": "Ta", "guest": null, "share": 0.1, "nitrogen": 0}, "what": "one periodic stack of amorphous Ta₂O₅ and monolayer MoS₂, with two interfaces", "formula": "Mo12Ta30H8O79S24", "method": "A stack is periodic, with one perfect trigonal prismatic sheet of 12 formula units between the two faces of a film of the insulator. The film was melted and quenched alone by the learned potential PET-MAD, with every mass set to 25 u, and four hydrogens on each face, which extra anions balance (two H₂O in an oxide). Restraints kept it within 21 Å, the anions apart, and each hydrogen on an anion near its face. That potential, with D3's dispersion, laid the sheet on the film and set the stack's height. Then r²SCAN+rVV10 relaxed its atoms for up to about eight steps at Γ, and r²SCAN at one other k-point lined up the sheet and the film's middle by the potentials at their atoms. The insulator's edges are medians over 6 cells of the glass alone, which PET-MAD quenched and r²SCAN relaxed. They are from PBE0 with 1/ε∞ of exact exchange, in one snapshot of PET-MAD's zero-point and 300 K vibrations. The sheet is cut from the 2H crystal, as r²SCAN+rVV10 relaxes that. Its edges are the free sheet's in HSE06, each moved as spin–orbit coupling moves r²SCAN's. The code is our DFT code, but for the crystal, the spin–orbit shifts and the glass's ε∞, which are VASP's.", "check_against_measurements": {"summary": "This method failed its check, against 20 barriers for holes by photoemission on MoS₂ and WS₂ of one or more layers. A change of insulator was 1.31 eV off (root mean square), where 0.5 was allowed and predicting no change gives 1.28. The values were 1.0 eV off, and the worst, one each of TiO₂ and ZnO, 2.5 eV. Three changes of channel on silica were 0.95 eV off, against 0.57. Six conduction edges by internal photoemission were from 0.4 eV too low to 1.4 eV too high. These figures are from before hydrogen was tethered to the anions in the melt. The channel's gap, which the barrier for electrons subtracts, is unchecked, as are the density, the permittivity and the bonds.", "properties": {}}, "caveats": ["The barriers rest on the dipoles of the film's faces, which the potential and the assumed amount of hydrogen set, and the standard errors leave that out. The potential feels no long-range field, and nothing keeps a film unpolarised. So a stack's barriers are for the film's middle, between faces whose own can differ by 2 eV. An insulator that is grown on a sheet may meet it quite differently, and its screening of the sheet's gap isn't included.", "A stack has a gap if r²SCAN gives it over 0.3 eV at its one k-point. The others are averaged in, and the mean is unsound if they are the majority.", "By our own rule, a cell is partly crystallised if its cations' strongest Bragg peak is over half a perfect crystal's. Glassy ones have 0.15 to 0.4 of it, and some lie between.", "The hybrid's gaps of these glasses can miss those of real films by about 2 eV either way. Silica's is 9.9 eV against a measured 8.9 (Afanas'ev and Stesmans, 2000).", "The quick quench leaves defects in some films, such as molecules of water, or silicon with under four anions."], "this_stack": {"electron_barrier_ev": 1.384, "hole_barrier_ev": 2.207, "r2scan_gap_at_one_k_point_ev": 2.128}, "mean_of_all_stacks": {"electron_barrier_ev": 1.16, "hole_barrier_ev": 2.431, "percent_with_a_gap": 100.0}, "partly_crystallised": false, "strongest_bragg_peak_of_the_cations": 0.276, "closest_pair_across_without_hydrogen": {"atoms": "S–O", "angstrom": 2.91}, "hydrogens_on_no_anion": 0, "oxygens_with_two_or_more_hydrogens": 1, "quench_ps": 14.1, "structure_from_learned_potential": {"lattice_angstrom": [[11.0, 0.0, 0.0], [-5.5, 9.526, 0.0], [0.0, 0.0, 25.249]], "sites_fractional": [["Mo", 0.1724, 0.6685, 0.0572], ["S", 0.8393, 0.3353, 0.9958], ["S", 0.8388, 0.335, 0.1188], ["Mo", 0.3405, 0.0017, 0.057], ["S", 0.0051, 0.6675, 0.9954], ["S", 0.0055, 0.6685, 0.1188], ["Mo", 0.1732, 0.1673, 0.0578], ["S", 0.8382, 0.833, 0.9956], ["S", 0.8395, 0.8348, 0.1189], ["Mo", 0.3396, 0.5016, 0.058], ["S", 0.0069, 0.1681, 0.9957], ["S", 0.0057, 0.1673, 0.1187], ["Mo", 0.5063, 0.8347, 0.0568], ["S", 0.1725, 0.5014, 0.9961], ["S", 0.1718, 0.5011, 0.1189], ["Mo", 0.5074, 0.3343, 0.0583], ["S", 0.1729, 0.0009, 0.9959], ["S", 0.1729, 0.0002, 0.1188], ["Mo", 0.6724, 0.6673, 0.0577], ["S", 0.3413, 0.3352, 0.9976], ["S", 0.3394, 0.3343, 0.1197], ["Mo", 0.8389, 0.0005, 0.057], ["S", 0.5058, 0.6668, 0.9959], ["S", 0.5063, 0.6692, 0.1191], ["Mo", 0.6724, 0.1678, 0.0571], ["S", 0.3395, 0.8347, 0.9954], ["S", 0.3408, 0.8361, 0.1181], ["Mo", 0.8389, 0.5017, 0.0574], ["S", 0.5065, 0.1691, 0.9957], ["S", 0.5064, 0.1667, 0.1189], ["Mo", 0.0053, 0.8336, 0.0571], ["S", 0.6722, 0.5009, 0.9962], ["S", 0.6737, 0.5022, 0.1195], ["Mo", 0.0054, 0.3343, 0.0573], ["S", 0.6728, 0.0014, 0.9953], ["S", 0.6725, 0.0013, 0.1185], ["O", 0.8573, 0.9795, 0.7524], ["O", 0.277, 0.0513, 0.4329], ["O", 0.5309, 0.9262, 0.7998], ["O", 0.4366, 0.5938, 0.7944], ["Ta", 0.5285, 0.8242, 0.5203], ["Ta", 0.6911, 0.4657, 0.8019], ["O", 0.6861, 0.6087, 0.5069], ["Ta", 0.9261, 0.0078, 0.4941], ["O", 0.9372, 0.6285, 0.2627], ["O", 0.1984, 0.4467, 0.4024], ["Ta", 0.3193, 0.1946, 0.8044], ["O", 0.3427, 0.1184, 0.5294], ["O", 0.5125, 0.3391, 0.8279], ["O", 0.5081, 0.1045, 0.6389], ["O", 0.2979, 0.6921, 0.6398], ["O", 0.6768, 0.5499, 0.4082], ["Ta", 0.7535, 0.5098, 0.547], ["O", 0.3653, 0.9584, 0.7304], ["Ta", 0.3356, 0.5529, 0.6169], ["O", 0.7959, 0.1611, 0.7959], ["O", 0.7775, 0.4081, 0.4894], ["O", 0.4124, 0.8942, 0.5048], ["O", 0.5305, 0.7228, 0.4582], ["Ta", 0.3858, 0.2858, 0.5587], ["O", 0.9738, 0.9391, 0.8691], ["O", 0.0303, 0.1055, 0.5598], ["O", 0.0621, 0.9207, 0.3511], ["O", 0.2584, 0.5775, 0.2982], ["Ta", 0.3622, 0.0947, 0.6806], ["O", 0.8471, 0.9002, 0.4243], ["Ta", 0.9816, 0.8153, 0.8187], ["O", 0.4173, 0.3984, 0.4942], ["Ta", 0.0585, 0.2374, 0.6135], ["Ta", 0.8458, 0.3052, 0.5279], ["O", 0.578, 0.8983, 0.5967], ["O", 0.1873, 0.7989, 0.4388], ["O", 0.7099, 0.181, 0.3179], ["O", 0.2567, 0.1942, 0.8864], ["O", 0.3179, 0.7079, 0.8525], ["O", 0.9468, 0.7935, 0.7457], ["Ta", 0.2649, 0.4944, 0.8345], ["O", 0.0029, 0.4211, 0.7288], ["O", 0.8867, 0.6787, 0.5794], ["O", 0.1898, 0.6866, 0.2172], ["O", 0.5996, 0.802, 0.7213], ["O", 0.8692, 0.1968, 0.6018], ["Ta", 0.6569, 0.0812, 0.614], ["Ta", 0.0012, 0.974, 0.7131], ["Ta", 0.5044, 0.6079, 0.7243], ["O", 0.0386, 0.4102, 0.5018], ["O", 0.2564, 0.3573, 0.5808], ["O", 0.7593, 0.3933, 0.7505], ["Ta", 0.2788, 0.4442, 0.3329], ["O", 0.435, 0.4547, 0.2919], ["O", 0.2508, 0.3219, 0.8029], ["O", 0.3987, 0.0234, 0.3404], ["O", 0.3006, 0.4509, 0.8977], ["Ta", 0.0394, 0.7948, 0.6229], ["O", 0.8125, 0.6509, 0.8344], ["O", 0.5773, 0.3873, 0.5775], ["Ta", 0.2258, 0.931, 0.4958], ["O", 0.8694, 0.1582, 0.4875], ["Ta", 0.8732, 0.8786, 0.3543], ["O", 0.3008, 0.5162, 0.7035], ["Ta", 0.8916, 0.3552, 0.7933], ["O", 0.8071, 0.4121, 0.8459], ["O", 0.6745, 0.4151, 0.2922], ["O", 0.0622, 0.1581, 0.6771], ["O", 0.4428, 0.5072, 0.3847], ["Ta", 0.0464, 0.3078, 0.4405], ["O", 0.7018, 0.0824, 0.6912], ["O", 0.2311, 0.6934, 0.7549], ["O", 0.1151, 0.2778, 0.315], ["O", 0.1193, 0.4333, 0.6305], ["O", 0.1639, 0.7448, 0.3364], ["O", 0.8633, 0.0214, 0.3215], ["Ta", 0.0942, 0.6134, 0.2827], ["O", 0.7355, 0.7059, 0.3251], ["Ta", 0.3338, 0.8715, 0.7977], ["O", 0.9161, 0.2605, 0.3874], ["O", 0.4141, 0.6466, 0.552], ["O", 0.9779, 0.4191, 0.296], ["O", 0.3378, 0.2102, 0.6299], ["O", 0.3512, 0.0402, 0.8285], ["O", 0.8501, 0.4208, 0.5842], ["Ta", 0.5954, 0.4973, 0.3364], ["Ta", 0.5527, 0.2046, 0.3149], ["Ta", 0.1537, 0.5797, 0.6961], ["O", 0.0484, 0.6632, 0.6657], ["O", 0.9227, 0.872, 0.6497], ["Ta", 0.6896, 0.9901, 0.7529], ["O", 0.0807, 0.1597, 0.4497], ["O", 0.0454, 0.9185, 0.4973], ["O", 0.1767, 0.8549, 0.5708], ["O", 0.8824, 0.1802, 0.2355], ["O", 0.4015, 0.2244, 0.7353], ["O", 0.1321, 0.7915, 0.8281], ["O", 0.0662, 0.4262, 0.8303], ["Ta", 0.9067, 0.2222, 0.3093], ["Ta", 0.5427, 0.557, 0.4531], ["Ta", 0.2258, 0.9183, 0.3775], ["O", 0.7385, 0.9056, 0.5198], ["O", 0.167, 0.9619, 0.6726], ["O", 0.6566, 0.1511, 0.5461], ["O", 0.5031, 0.5746, 0.6462], ["O", 0.5069, 0.3007, 0.3649], ["O", 0.6268, 0.545, 0.7459], ["O", 0.1354, 0.039, 0.7756], ["O", 0.4697, 0.174, 0.2466], ["H", 0.88, 0.237, 0.2071], ["H", 0.4953, 0.2524, 0.2234], ["H", 0.8381, 0.5566, 0.2663], ["H", 0.2793, 0.6917, 0.2139], ["H", 0.2906, 0.1575, 0.9139], ["H", 0.275, 0.2915, 0.8968], ["H", 0.3948, 0.7452, 0.8774], ["H", 0.0409, 0.0361, 0.8763]]}, "structure_after_r2scan": {"lattice_angstrom": [[11.0, 0.0, 0.0], [-5.5, 9.526, 0.0], [0.0, 0.0, 25.249]], "sites_fractional": [["Mo", 0.2092, 0.6844, 0.0563], ["S", 0.8771, 0.3507, 0.9939], ["S", 0.8766, 0.3505, 0.1176], ["Mo", 0.3776, 0.0178, 0.0559], ["S", 0.043, 0.6838, 0.9936], ["S", 0.0418, 0.6843, 0.1175], ["Mo", 0.2104, 0.1842, 0.0561], ["S", 0.8754, 0.8496, 0.994], ["S", 0.8765, 0.8506, 0.1177], ["Mo", 0.3763, 0.5176, 0.0561], ["S", 0.044, 0.1845, 0.9939], ["S", 0.0434, 0.1836, 0.1176], ["Mo", 0.5435, 0.8506, 0.0555], ["S", 0.2095, 0.5188, 0.9947], ["S", 0.2097, 0.5173, 0.1179], ["Mo", 0.5441, 0.3506, 0.0564], ["S", 0.2107, 0.0174, 0.9943], ["S", 0.2098, 0.0167, 0.1176], ["Mo", 0.7096, 0.6837, 0.0559], ["S", 0.3784, 0.3515, 0.9951], ["S", 0.3768, 0.3507, 0.1182], ["Mo", 0.8768, 0.0171, 0.0556], ["S", 0.5425, 0.6831, 0.9938], ["S", 0.5433, 0.6844, 0.1177], ["Mo", 0.7101, 0.1836, 0.0556], ["S", 0.3763, 0.8504, 0.994], ["S", 0.3776, 0.8512, 0.1176], ["Mo", 0.8766, 0.5176, 0.0557], ["S", 0.5437, 0.1845, 0.9939], ["S", 0.5442, 0.1836, 0.1178], ["Mo", 0.0424, 0.8501, 0.0556], ["S", 0.7097, 0.517, 0.994], ["S", 0.7107, 0.5178, 0.118], ["Mo", 0.0436, 0.3508, 0.0559], ["S", 0.7102, 0.0172, 0.9936], ["S", 0.71, 0.0168, 0.1174], ["O", 0.8457, 0.972, 0.7542], ["O", 0.2636, 0.0473, 0.4333], ["O", 0.5194, 0.9172, 0.8007], ["O", 0.425, 0.5897, 0.7934], ["Ta", 0.518, 0.8215, 0.5215], ["Ta", 0.6807, 0.4619, 0.8024], ["O", 0.6719, 0.6041, 0.5099], ["Ta", 0.915, 0.001, 0.4942], ["O", 0.9288, 0.6252, 0.2589], ["O", 0.1891, 0.4416, 0.4054], ["Ta", 0.3088, 0.1883, 0.8047], ["O", 0.3341, 0.1137, 0.5289], ["O", 0.5011, 0.3337, 0.8274], ["O", 0.4974, 0.0984, 0.6392], ["O", 0.2844, 0.6868, 0.6399], ["O", 0.6658, 0.547, 0.4107], ["Ta", 0.7385, 0.5019, 0.5481], ["O", 0.3541, 0.9495, 0.7304], ["Ta", 0.3231, 0.5482, 0.6171], ["O", 0.7829, 0.1549, 0.7969], ["O", 0.7638, 0.4021, 0.4905], ["O", 0.3985, 0.8881, 0.5061], ["O", 0.52, 0.7209, 0.4593], ["Ta", 0.3724, 0.2785, 0.5595], ["O", 0.9634, 0.9351, 0.8694], ["O", 0.0217, 0.102, 0.5597], ["O", 0.0505, 0.9198, 0.3516], ["O", 0.247, 0.5749, 0.3016], ["Ta", 0.3496, 0.0856, 0.6806], ["O", 0.8336, 0.8924, 0.4255], ["Ta", 0.9713, 0.8117, 0.8191], ["O", 0.4055, 0.3929, 0.4954], ["Ta", 0.0473, 0.2318, 0.6137], ["Ta", 0.8321, 0.2978, 0.5288], ["O", 0.5654, 0.8898, 0.5987], ["O", 0.1773, 0.7962, 0.4385], ["O", 0.6987, 0.1802, 0.3166], ["O", 0.2452, 0.1874, 0.8855], ["O", 0.3049, 0.7004, 0.853], ["O", 0.935, 0.7873, 0.7461], ["Ta", 0.254, 0.4869, 0.834], ["O", 0.9905, 0.4148, 0.7291], ["O", 0.8765, 0.6689, 0.58], ["O", 0.1885, 0.6846, 0.2177], ["O", 0.5891, 0.7967, 0.7211], ["O", 0.8579, 0.1906, 0.6018], ["Ta", 0.6453, 0.0735, 0.6148], ["Ta", 0.989, 0.9673, 0.7135], ["Ta", 0.4946, 0.6029, 0.7239], ["O", 0.0256, 0.4028, 0.5036], ["O", 0.2452, 0.3523, 0.5818], ["O", 0.7501, 0.3904, 0.751], ["Ta", 0.2676, 0.4408, 0.3349], ["O", 0.424, 0.4515, 0.2939], ["O", 0.2413, 0.3168, 0.8013], ["O", 0.3869, 0.0221, 0.3403], ["O", 0.2924, 0.4426, 0.8963], ["Ta", 0.0281, 0.7888, 0.6231], ["O", 0.8005, 0.6472, 0.8344], ["O", 0.5628, 0.3795, 0.5792], ["Ta", 0.2151, 0.9261, 0.4957], ["O", 0.8574, 0.152, 0.4879], ["Ta", 0.8615, 0.8774, 0.355], ["O", 0.2892, 0.5105, 0.7028], ["Ta", 0.8799, 0.3492, 0.7942], ["O", 0.7964, 0.4079, 0.8465], ["O", 0.6636, 0.4147, 0.2929], ["O", 0.0485, 0.1509, 0.6772], ["O", 0.4328, 0.5049, 0.3865], ["Ta", 0.0337, 0.3019, 0.4414], ["O", 0.6932, 0.0759, 0.6917], ["O", 0.2195, 0.6856, 0.7554], ["O", 0.1034, 0.2762, 0.3163], ["O", 0.1065, 0.4278, 0.6305], ["O", 0.1492, 0.742, 0.3359], ["O", 0.8499, 0.0211, 0.3238], ["Ta", 0.0855, 0.6121, 0.2816], ["O", 0.7245, 0.7034, 0.3268], ["Ta", 0.323, 0.8645, 0.7982], ["O", 0.905, 0.2607, 0.388], ["O", 0.4023, 0.6421, 0.5522], ["O", 0.9672, 0.4181, 0.296], ["O", 0.3202, 0.1977, 0.6298], ["O", 0.3417, 0.0342, 0.828], ["O", 0.8309, 0.4084, 0.5857], ["Ta", 0.586, 0.4957, 0.3383], ["Ta", 0.5411, 0.2039, 0.3139], ["Ta", 0.1411, 0.5731, 0.6964], ["O", 0.0362, 0.6566, 0.6663], ["O", 0.912, 0.8669, 0.6496], ["Ta", 0.6788, 0.9841, 0.7538], ["O", 0.0659, 0.1514, 0.4489], ["O", 0.0328, 0.9111, 0.4986], ["O", 0.1664, 0.8526, 0.5715], ["O", 0.8807, 0.1808, 0.2358], ["O", 0.3911, 0.2149, 0.7352], ["O", 0.1206, 0.7857, 0.8276], ["O", 0.055, 0.4181, 0.8308], ["Ta", 0.8955, 0.2213, 0.3096], ["Ta", 0.5308, 0.5536, 0.455], ["Ta", 0.2139, 0.916, 0.3768], ["O", 0.7281, 0.9007, 0.5212], ["O", 0.1539, 0.9523, 0.6744], ["O", 0.6446, 0.1389, 0.5458], ["O", 0.4913, 0.5693, 0.6458], ["O", 0.4997, 0.298, 0.3663], ["O", 0.6168, 0.5403, 0.7455], ["O", 0.1238, 0.0334, 0.7759], ["O", 0.4541, 0.1767, 0.2466], ["H", 0.8863, 0.2355, 0.2053], ["H", 0.4533, 0.2524, 0.2276], ["H", 0.8304, 0.5523, 0.263], ["H", 0.2824, 0.6992, 0.216], ["H", 0.2725, 0.1464, 0.914], ["H", 0.2648, 0.2852, 0.8963], ["H", 0.3828, 0.7389, 0.8775], ["H", 0.0233, 0.0334, 0.8769]]}, "definitions": "The barrier for holes is the channel's valence edge less the insulator's, and that for electrons is the insulator's conduction edge less the channel's. By our own rule, the glass's valence edge passes over one filled level for every 20 anions, which in oxides usually puts it 0.2 to 0.7 eV under the highest, and with nitrogen can put it further. Its conduction edge passes over up to as many empty levels that are spread over fewer than ten atoms.", "run_times": ["r²SCAN and HSE06 on the channel in our DFT code, 2 runs (3 to 12 atoms): 8 to 30 s each on 16 vCPUs (AMD EPYC, Intel Xeon).", "melt, quench and vibrations of the glass with PET-MAD, 6 runs (98 atoms): 900 to 1,981 s each on 4 vCPUs (AMD EPYC, Intel Xeon).", "r²SCAN relaxation of the glass in our DFT code, 6 runs (98 atoms): 135 to 507 s each on 16 vCPUs (AMD EPYC, Intel Xeon).", "levels of the glass in our DFT code, once with HSE06 and twice with dielectric-dependent PBE0, 6 runs (98 atoms): 205 to 414 s each on 16 vCPUs (AMD EPYC).", "melt and quench of the film with PET-MAD, 16 runs (117 atoms): 723 to 2,313 s each on 4 vCPUs (AMD EPYC, Intel Xeon).", "relaxation of the sheet on the film with PET-MAD and D3, 16 runs (153 atoms): 274 to 653 s each on 4 vCPUs (AMD EPYC, Intel Xeon).", "r²SCAN+rVV10 relaxation of the stack in our DFT code, 16 runs (153 atoms): 65 to 194 s each on 16 vCPUs (AMD EPYC, Intel Xeon)."]}